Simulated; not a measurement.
{"formula": "Sr4V2O4(Se2O5)(SeO3)4", "space_group": "Fdd2", "property": "each d shell's own U and V, and the gap and moments with them", "method": {"name": "linear response for U and V, starting from the crystal as relaxed in r²SCAN", "program": "dft", "settings": {"element": "V"}, "run_in": "PBEsol+U+V", "as_run": ["The DFT code calculated U and V by linear response in PBEsol, without spin and with no atom moved, and repeated that until they were self-consistent."], "by_quantity": ["band gap: PBEsol with its own U and V"], "in_general": "U, the repulsion within a d shell, and V, that with the ligands' p shells, come from their occupations' response to shifted levels, self-consistently in PBEsol, on the ground state's structure and magnetic order. A U belongs to its functional and orbitals, here the 2+ ions'. Gaps missed measured ones by 0.7 eV on average. A 3d oxide's valence top can be falsely O p, as in LiCoO₂. The DFT code calculates the states, their responses and each U and V. Our own scripts take means, gaps and orbitals' shares from its outputs, and the middle of any V that it gives only as a range.", "caveats": ["U and V are calculated, but the orbitals on which they act were chosen here partly for giving gaps nearer to some measured ones, perhaps including this crystal's."]}, "notes": ["The DFT code calculated U and V by linear response in PBEsol, without spin and with no atom moved, and repeated that until they were self-consistent."], "structure": {"cell": {"a": 12.15, "b": 25.342, "c": 12.896}, "sites": [["Sr", "16b", 0.1076, 0.2142, 0], ["Sr", "16b", 0.1209, 0.3775, 0.9769], ["V", "16b", 0.1072, 0.1303, 0.2554], ["Se", "16b", 0.0992, 0.0617, 0.9579], ["Se", "16b", 0.1082, 0.4497, 0.7235], ["Se", "16b", 0.1233, 0.0235, 0.507], ["O", "8a", 0, 0, 0.44], ["O", "16b", 0.0156, 0.4236, 0.5312], ["O", "16b", 0.0339, 0.4056, 0.7978], ["O", "16b", 0.0388, 0.2131, 0.5551], ["O", "16b", 0.0474, 0.0524, 0.8367], ["O", "16b", 0.0585, 0.165, 0.1596], ["O", "16b", 0.0696, 0.0504, 0.6146], ["O", "16b", 0.0703, 0.1546, 0.3978], ["O", "16b", 0.0768, 0.2166, 0.802], ["O", "16b", 0.0808, 0.3279, 0.46], ["O", "16b", 0.0871, 0.3706, 0.1891]], "relaxed_in": "r²SCAN", "starting_structure": "a measured one from the Crystallography Open Database"}, "values": {"mean_U_by_linear_response_in_eV": 6.65, "mean_V_to_the_ligands_by_linear_response_in_eV": 1.48, "band_gap_by_PBEsol+U+V_in_eV": 3.41, "largest_moment_of_an_atom_by_PBEsol+U+V_in_μB": 0, "d_share_of_the_valence-band_top_by_PBEsol+U+V_in_%": 1}, "notes_on_the_results": {"notes": ["U: V 6.65 eV. V: V–O 1.63 eV at 1.63 Å and 1.36 eV at 2.02 Å, with 1.31 to 1.46 eV at lengths between.", "Raising the d levels of one V atom drives electrons out of its shell at 0.468 per eV with the potential held, and at 0.118 once the other electrons have responded. U is roughly the difference of those two rates' reciprocals.", "Occupations of the natural d orbitals, out of 1: V, 3.08 electrons, 0.39, 0.36, 0.30, 0.27, 0.22 of each spin.", "Band gap: U and V give 3.41 eV, the same U alone gives 3.22 eV, and plain PBEsol gives 2.72 eV.", "Within 0.3 eV of the k-mesh's band edges, the valence band is 77% O p and 10% Se p, and the conduction band 52% Se p, 23% O p, 6% V d and 18% other orbitals. Here d is counted on the 2+ ions' orbitals, and the other orbitals are all the rest, such as s bands and the other cations' empty shells."]}, "run_times": {"this_calculation": ["PBEsol+U+V self-consistent Hubbard parameters by DFPT with ground states and bands (66 atoms, 2 k-points, 2-point q-mesh): 22 min on 60 vCPUs (AMD EPYC)."]}}